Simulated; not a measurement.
{"formula": "CoPd2", "space_group": "I4/mmm", "property": "shifts of the vibrations at Γ with pressure", "method": {"name": "harmonic modes at Γ, from force constants by displacements in r²SCAN, in cells with 2% less and more volume, with the shape and atoms relaxed, in the same magnetic order", "program": "The DFT code, with our own scripts for the modes and their slopes", "known_error": "In our only test on a metal, Sb, the slope was nearly twice the measured one, while in 14 insulators without moments, half of 62 measured slopes, all under 10 cm⁻¹ per GPa, were met within 0.4."}, "notes": ["A Grüneisen parameter is −d ln ν/d ln V, and a slope is that times the frequency over the bulk modulus, both at zero pressure and 0 K.", "In our tests, two codes' Grüneisen parameters differed by up to 0.15 for lines above 170 cm⁻¹, and mostly by up to 0.4 for those from 90 to 150, and none under 90 was compared. For a line near 90 cm⁻¹ that pressure softens fast, they were −5.9 and −4.4.", "In our tests on 20 non-magnetic metals in r²SCAN, 1.5 times the k-points along each axis changed the highest line's Grüneisen parameter by 3% or less in 18, and by 10 and 14% in the other two.", "The k-points can move a metal's low modes far: in our tests a denser mesh raised one by half in one metal, and made a large imaginary one real in another.", "The remaining notes are on the crystal's structure and ground state.", "r²SCAN can give a metal moments that are too large, or that the real one lacks, and can choose the wrong order."], "caution": "Some of these results are doubtful; see the notes after them.", "values": {"highest_mode_slope_cm-1_per_GPa": 2.9, "highest_mode_gruneisen_parameter": 2.06, "least_gruneisen_parameter_of_modes_from_50_cm-1": 2.06, "modes": [{"frequency_cm-1": 117, "symmetry": "Eg", "allowed_in": "Raman", "gruneisen_parameter": 2.8, "slope_cm-1_per_GPa": 1.8, "kinetic_energy_and_motion": "Pd 100%"}, {"frequency_cm-1": 169, "symmetry": "Eu", "allowed_in": "infrared", "gruneisen_parameter": 2.2, "slope_cm-1_per_GPa": 2.1, "kinetic_energy_and_motion": "Co 78%, Pd 22%"}, {"frequency_cm-1": 183, "symmetry": "A1g", "allowed_in": "Raman", "gruneisen_parameter": 2.65, "slope_cm-1_per_GPa": 2.8, "kinetic_energy_and_motion": "Pd 100%"}, {"frequency_cm-1": 244, "symmetry": "A2u", "allowed_in": "infrared", "gruneisen_parameter": 2.06, "slope_cm-1_per_GPa": 2.9, "kinetic_energy_and_motion": "Co 78%, Pd 22%"}], "bulk_modulus_GPa": 174, "percent_change_of_axes_for_1_percent_of_volume": {"a": 0.31, "c": 0.38}}, "structure": {"cell": {"a": 2.705, "c": 11.303}, "sites": [["Co", "2a", 0, 0, 0], ["Pd", "4e", 0, 0, 0.3421]], "relaxed_in": "r²SCAN", "starting_structure": "a calculated one from the Alexandria database"}, "ground_state": {"method": "r²SCAN", "program": "dft", "energy_above_hull_meV_per_atom": 0, "magnetic_order": "ferromagnetic"}, "notes_on_the_results": {"notes": ["If it's really a metal, free electrons largely hide the infrared lines.", "Its harmonic spectrum, by frozen waves, isn't settled, since shifts of the atoms by about 0.003 Å changed the energy or the moments by more than harmonic forces allow. So its stability isn't known, and the same may have spoilt the numbers here."]}, "run_times": {"this_property": ["r²SCAN relaxation in a fixed cell, 5 runs (3 atoms, 5,400 k-points, spin-polarised): from 12 s (1 step) to 19 s (3 steps) on 16 vCPUs (AMD EPYC), summing to 76 s.", "r²SCAN finite-difference Γ-point phonons with their ground state, 3 runs (3 atoms, 4,608 k-points, spin-polarised): 2.4 to 2.9 min each on 16 vCPUs, summing to 7.7 min.", "Together these used 2.4 vCPU-hours."]}}